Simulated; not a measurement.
{"formula": "Ba7Ca2Mn3V2O20", "space_group": "R-3m", "property": "infrared spectrum", "method": {"name": "r²SCAN+U (U = 1.7 eV on Mn and 1 eV on V), from the harmonic vibrations at Γ and the Born charges, with those charges from Berry phases, and with the electronic permittivity in HSE06", "program": "dft", "known_error": "In our tests of r²SCAN on 200 measured infrared and Raman lines of 41 crystals, half of the frequencies were within 1.6% and nine in ten within 7%, soft ones worst, but no intensity was compared with a measurement; none of those tests was on a magnet."}, "notes": ["In our tests HSE06's electronic permittivity was 5% below the measured one in MnO, and 7 to 25% below PBEsol+U's in four oxides.", "By symmetry, the optical modes are 13A1g + 16Eg, seen in Raman spectra alone; 14A2u + 17Eu, seen in infrared spectra alone; and 3A1u + 3A2g, seen in neither.", "Only a few kinds of bond are examined in naming a mode's motion, so it may also stretch others.", "The magnetic order has less symmetry than the atoms, and the modes are averaged over its domains, so any splitting that it causes is left out.", "The lines are at their harmonic, transverse frequencies, and a negative one is imaginary. Stability away from Γ wasn't calculated. Intensities are areas, averaged over directions and for a mole of the formula as it's written. A relative one has the largest as 100, and is null where symmetry forbids the line. Brackets give the direction of the field that is absorbed. Only the main shares of the kinetic energy are given.", "The remaining notes are on the crystal's structure and ground state.", "In our tests on oxides, the gap in r²SCAN with a U missed measured ones by 0.5 eV on average, and was about as often too wide as too narrow.", "r²SCAN+U can choose the wrong magnetic order, or give one to a crystal that really has none."], "caution": "Some of these results are doubtful; see the notes after them.", "structure": {"cell": {"a": 5.839, "c": 51.516}, "sites": [["Ba", "3a", 0, 0, 0], ["Ba", "6c", 0, 0, 0.1456], ["Ba", "6c", 0, 0, 0.2264], ["Ba", "6c", 0, 0, 0.3885], ["Ca", "6c", 0, 0, 0.0746], ["Mn", "3b", 0, 0, 0.5], ["Mn", "6c", 0, 0, 0.451], ["V", "6c", 0, 0, 0.3029], ["O", "6c", 0, 0, 0.3355], ["O", "18h", 0.1462, 0.8538, 0.4768], ["O", "18h", 0.1527, 0.8473, 0.5689], ["O", "18h", 0.1594, 0.8406, 0.7088]], "relaxed_in": "r²SCAN+U (U = 1.7 eV on Mn and 1 eV on V)", "starting_structure": "a calculated one from the Materials Project"}, "values": {"infrared_active_lines": 31, "strongest_line_cm-1": null, "as_calculated_for_the_unstable_structure": {"strongest_line_cm-1": 594, "its_intensity_km_per_mol": 4802, "total_intensity_km_per_mol": 25296, "highest_polar_longitudinal_frequency_cm-1": 951, "lines": [{"frequency_cm-1": -23, "symmetry": "Eu (⊥ c)", "relative_intensity": 2, "raman_active": false, "kinetic_energy": "Ba 67%, O 32%"}, {"frequency_cm-1": 46, "symmetry": "Eg", "relative_intensity": null, "raman_active": true, "kinetic_energy": "Ba 59%, O 21%"}, {"frequency_cm-1": 62, "symmetry": "Eu (⊥ c)", "relative_intensity": 5, "raman_active": false, "kinetic_energy": "Ba 65%, O 23%"}, {"frequency_cm-1": 75, "symmetry": "A2u (∥ c)", "relative_intensity": 1, "raman_active": false, "kinetic_energy": "Ba 84%"}, {"frequency_cm-1": 78, "symmetry": "A2g", "relative_intensity": null, "raman_active": false, "kinetic_energy": "O 100%"}, {"frequency_cm-1": 82, "symmetry": "A1g", "relative_intensity": null, "raman_active": true, "kinetic_energy": "Ba 98%"}, {"frequency_cm-1": 87, "symmetry": "Eg", "relative_intensity": null, "raman_active": true, "kinetic_energy": "Ba 92%"}, {"frequency_cm-1": 98, "symmetry": "Eu (⊥ c)", "relative_intensity": 3, "raman_active": false, "kinetic_energy": "Ba 78%, O 15%"}, {"frequency_cm-1": 102, "symmetry": "A2u (∥ c)", "relative_intensity": 0, "raman_active": false, "kinetic_energy": "Ba 92%"}, {"frequency_cm-1": 102, "symmetry": "A1g", "relative_intensity": null, "raman_active": true, "kinetic_energy": "Ba 96%"}, {"frequency_cm-1": 107, "symmetry": "Eu (⊥ c)", "relative_intensity": 3, "raman_active": false, "kinetic_energy": "Ba 64%, O 28%"}, {"frequency_cm-1": 109, "symmetry": "Eg", "relative_intensity": null, "raman_active": true, "kinetic_energy": "Ba 98%"}, {"frequency_cm-1": 111, "symmetry": "A1u", "relative_intensity": null, "raman_active": false, "kinetic_energy": "O 100%"}, {"frequency_cm-1": 122, "symmetry": "A2u (∥ c)", "relative_intensity": 0, "raman_active": false, "kinetic_energy": "Ba 95%"}, {"frequency_cm-1": 122, "symmetry": "A1g", "relative_intensity": null, "raman_active": true, "kinetic_energy": "Ba 89%"}, {"frequency_cm-1": 125, "symmetry": "Eg", "relative_intensity": null, "raman_active": true, "kinetic_energy": "O 70%"}, {"frequency_cm-1": 127, "symmetry": "A2g", "relative_intensity": null, "raman_active": false, "kinetic_energy": "O 100%"}, {"frequency_cm-1": 130, "symmetry": "Eg", "relative_intensity": null, "raman_active": true, "kinetic_energy": "O 40%, Ba 33%, V 20%"}, {"frequency_cm-1": 132, "symmetry": "A1u", "relative_intensity": null, "raman_active": false, "kinetic_energy": "O 100%"}, {"frequency_cm-1": 133, "symmetry": "Eu (⊥ c)", "relative_intensity": 5, "raman_active": false, "kinetic_energy": "O 58%, Ba 24%"}, {"frequency_cm-1": 136, "symmetry": "Eu (⊥ c)", "relative_intensity": 38, "raman_active": false, "kinetic_energy": "O 52%, Ba 28%"}, {"frequency_cm-1": 151, "symmetry": "Eg", "relative_intensity": null, "raman_active": true, "kinetic_energy": "O 86%"}, {"frequency_cm-1": 154, "symmetry": "A2u (∥ c)", "relative_intensity": 18, "raman_active": false, "kinetic_energy": "Ba 54%, O 22%"}, {"frequency_cm-1": 159, "symmetry": "Eu (⊥ c)", "relative_intensity": 0, "raman_active": false, "kinetic_energy": "O 63%, Mn 23%"}, {"frequency_cm-1": 163, "symmetry": "A1g", "relative_intensity": null, "raman_active": true, "kinetic_energy": "V 39%, O 36%, Ca 16%"}, {"frequency_cm-1": 185, "symmetry": "A2u (∥ c)", "relative_intensity": 4, "raman_active": false, "kinetic_energy": "O 33%, V 29%, Mn 27%"}, {"frequency_cm-1": 214, "symmetry": "A2g", "relative_intensity": null, "raman_active": false, "kinetic_energy": "O 100%"}, {"frequency_cm-1": 228, "symmetry": "A1g", "relative_intensity": null, "raman_active": true, "kinetic_energy": "Ca 38%, O 27%, Mn 20%"}, {"frequency_cm-1": 231, "symmetry": "Eg", "relative_intensity": null, "raman_active": true, "kinetic_energy": "O 89%"}, {"frequency_cm-1": 254, "symmetry": "Eu (⊥ c)", "relative_intensity": 32, "raman_active": false, "kinetic_energy": "Ca 59%, O 30%"}, {"frequency_cm-1": 257, "symmetry": "A1u", "relative_intensity": null, "raman_active": false, "kinetic_energy": "O 100%"}, {"frequency_cm-1": 267, "symmetry": "Eg", "relative_intensity": null, "raman_active": true, "kinetic_energy": "Ca 71%, O 26%"}, {"frequency_cm-1": 270, "symmetry": "A2u (∥ c)", "relative_intensity": 14, "raman_active": false, "kinetic_energy": "Ca 77%"}, {"frequency_cm-1": 306, "symmetry": "Eu (⊥ c)", "relative_intensity": 5, "raman_active": false, "kinetic_energy": "O 41%, Mn 36%, Ca 23%"}, {"frequency_cm-1": 329, "symmetry": "Eg", "relative_intensity": null, "raman_active": true, "kinetic_energy": "O 99%"}, {"frequency_cm-1": 331, "symmetry": "Eu (⊥ c)", "relative_intensity": 1, "raman_active": false, "kinetic_energy": "O 94%"}, {"frequency_cm-1": 334, "symmetry": "A1g", "relative_intensity": null, "raman_active": true, "kinetic_energy": "Mn 37%, Ca 36%, O 20%"}, {"frequency_cm-1": 343, "symmetry": "Eg", "relative_intensity": null, "raman_active": true, "kinetic_energy": "O 99%"}, {"frequency_cm-1": 348, "symmetry": "Eu (⊥ c)", "relative_intensity": 1, "raman_active": false, "kinetic_energy": "O 75%, Mn 22%"}, {"frequency_cm-1": 363, "symmetry": "Eu (⊥ c)", "relative_intensity": 2, "raman_active": false, "kinetic_energy": "O 71%, V 28%"}, {"frequency_cm-1": 376, "symmetry": "Eg", "relative_intensity": null, "raman_active": true, "kinetic_energy": "O 49%, Mn 45%"}, {"frequency_cm-1": 377, "symmetry": "A2u (∥ c)", "relative_intensity": 27, "raman_active": false, "kinetic_energy": "O 62%, Mn 30%"}, {"frequency_cm-1": 382, "symmetry": "Eg", "relative_intensity": null, "raman_active": true, "kinetic_energy": "O 75%, V 23%"}, {"frequency_cm-1": 386, "symmetry": "A2u (∥ c)", "relative_intensity": 6, "raman_active": false, "kinetic_energy": "O 79%, V 18%"}, {"frequency_cm-1": 397, "symmetry": "Eu (⊥ c)", "relative_intensity": 0, "raman_active": false, "kinetic_energy": "O 92%"}, {"frequency_cm-1": 413, "symmetry": "A1g", "relative_intensity": null, "raman_active": true, "kinetic_energy": "O 83%"}, {"frequency_cm-1": 419, "symmetry": "Eg", "relative_intensity": null, "raman_active": true, "kinetic_energy": "O 92%"}, {"frequency_cm-1": 424, "symmetry": "Eu (⊥ c)", "relative_intensity": 3, "raman_active": false, "kinetic_energy": "O 88%"}, {"frequency_cm-1": 444, "symmetry": "A1g", "relative_intensity": null, "raman_active": true, "kinetic_energy": "O 90%"}, {"frequency_cm-1": 454, "symmetry": "A2u (∥ c)", "relative_intensity": 11, "raman_active": false, "kinetic_energy": "Mn 55%, O 43%"}, {"frequency_cm-1": 525, "symmetry": "A2u (∥ c)", "relative_intensity": 30, "raman_active": false, "kinetic_energy": "O 80%, Mn 18%"}, {"frequency_cm-1": 527, "symmetry": "Eg", "relative_intensity": null, "raman_active": true, "kinetic_energy": "O 96%"}, {"frequency_cm-1": 540, "symmetry": "Eu (⊥ c)", "relative_intensity": 31, "raman_active": false, "kinetic_energy": "O 70%, Mn 29%"}, {"frequency_cm-1": 557, "symmetry": "A1g", "relative_intensity": null, "raman_active": true, "kinetic_energy": "O 79%, Mn 20%"}, {"frequency_cm-1": 591, "symmetry": "Eg", "relative_intensity": null, "raman_active": true, "kinetic_energy": "O 88%"}, {"frequency_cm-1": 594, "symmetry": "Eu (⊥ c)", "relative_intensity": 100, "raman_active": false, "kinetic_energy": "O 83%, Mn 15%"}, {"frequency_cm-1": 632, "symmetry": "A2u (∥ c)", "relative_intensity": 33, "raman_active": false, "kinetic_energy": "O 76%, Mn 23%"}, {"frequency_cm-1": 642, "symmetry": "A1g", "relative_intensity": null, "raman_active": true, "kinetic_energy": "O 100%"}, {"frequency_cm-1": 713, "symmetry": "A2u (∥ c)", "relative_intensity": 22, "raman_active": false, "kinetic_energy": "O 90%"}, {"frequency_cm-1": 743, "symmetry": "A1g", "relative_intensity": null, "raman_active": true, "kinetic_energy": "O 89%"}, {"frequency_cm-1": 795, "symmetry": "Eu (⊥ c)", "relative_intensity": 92, "raman_active": false, "kinetic_energy": "O 66%, V 34%", "motion": "stretches V–O"}, {"frequency_cm-1": 799, "symmetry": "Eg", "relative_intensity": null, "raman_active": true, "kinetic_energy": "O 66%, V 34%", "motion": "stretches V–O"}, {"frequency_cm-1": 860, "symmetry": "A2u (∥ c)", "relative_intensity": 5, "raman_active": false, "kinetic_energy": "O 96%", "motion": "stretches V–O"}, {"frequency_cm-1": 867, "symmetry": "A1g", "relative_intensity": null, "raman_active": true, "kinetic_energy": "O 98%", "motion": "stretches V–O"}, {"frequency_cm-1": 879, "symmetry": "A1g", "relative_intensity": null, "raman_active": true, "kinetic_energy": "O 68%, V 32%", "motion": "stretches V–O"}, {"frequency_cm-1": 920, "symmetry": "A2u (∥ c)", "relative_intensity": 33, "raman_active": false, "kinetic_energy": "O 73%, V 26%", "motion": "stretches V–O"}]}}, "ground_state": {"method": "r²SCAN+U", "program": "dft", "energy_above_hull_meV_per_atom": 0, "magnetic_order": "antiferromagnetic"}, "notes_on_the_results": {"notes": ["The second strongest line, at 795 cm⁻¹, is 92% as strong as the strongest, so a small error could make them change places. No line or strength counts as a value, since the structure is unstable.", "The Born charges, as means over directions and each element's atoms, are 2.81 for Ba, 3.04 for Ca, 3.21 for Mn, 3.58 for V and −2.13 for O. A line's dipole needn't follow from the mean Born charges, since their principal values run from 1.88 to 4.14 for Ba, from 2.36 to 4.48 for Mn and from −3.96 to −0.94 for O.", "An imaginary frequency means that in r²SCAN+U the crystal would distort along that vibration. Moving the atoms along the vibration at 23i cm⁻¹ would lower the space group to Cm or C2, or further, depending on how its components are combined."]}, "run_times": {"this_property": ["r²SCAN+U finite-difference Γ-point phonons with their ground state (68 atoms, 18 k-points, spin-polarised): 72 min on 16 vCPUs (Intel Xeon).", "r²SCAN+U single point with Berry-phase polarisation, 63 runs (68 atoms, 30 k-points, spin-polarised): 61 s to 6.1 min each on 16 vCPUs, summing to 2.8 h.", "HSE06 single point (68 atoms, 6 k-points, spin-polarised): 2.3 min on 16 vCPUs (Intel Xeon).", "HSE06 DFPT permittivity and Born charges with their ground state (68 atoms, 6 k-points, further k-points of its own for the field's response, spin-polarised): 42 min on 32 vCPUs (Intel Xeon).", "Together these used 87 vCPU-hours."]}}